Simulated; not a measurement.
{"formula": "SrGa2As2", "space_group": "P6_3/mmc", "property": "refractive index and optical absorption", "method": {"name": "r²SCAN by independent particles, moved to HSE06's gap, without excitons, local fields, phonons or spin–orbit coupling", "program": "dft"}, "notes": ["Optical spectrum by independent particles, in the DFT code with r²SCAN, without excitons, local fields, phonons or spin–orbit coupling. Every transition is moved up by 0.21 eV, which makes the least direct gap 0.36 eV, as in HSE06. That is also its band gap."], "caution": "Some of these results are doubtful; see the notes after them.", "structure": {"cell": {"a": 4.048, "c": 17.196}, "sites": [["Sr", "2a", 0, 0, 0], ["Ga", "4f", "1/3", "2/3", 0.1788], ["As", "4f", "1/3", "2/3", 0.6211]], "relaxed_in": "r²SCAN", "starting_structure": "a guess, made by putting other elements into another crystal's structure, and relaxing or resizing it with learned potentials"}, "values": {"refractive_index_at_589_nm": null, "onset_of_direct_absorption_at_1_per_μm_eV": null}, "ground_state": {"method": "r²SCAN", "program": "dft", "energy_above_hull_meV_per_atom": 13, "magnetic_order": "none"}, "notes_on_the_results": {"notes": ["The unshifted direct gap is under 0.15 eV. The dipoles grow as one over that gap, and a shift doesn't shrink them, so the absorption near the edge can be far too high. So none of the figures in these notes is given as a value.", "The transition across r²SCAN's least direct gap, at Γ, is allowed: its Kane energy 2|p|²/m is 2.53 eV, as a mean over polarisations (0.00 across c and 7.6 along c).", "Averaged over polarisations, absorption reaches 1 per μm (10⁴ cm⁻¹) at 0.66 eV, which is 0.31 eV above the band gap of 0.36 eV, and 10 per μm at 2.35 eV. At 589 nm (2.10 eV) it is 6.9 per μm. Direct absorption that is under 1 per μm, but can still matter in a thick piece, begins at the least direct gap of 0.36 eV.", "Some polarisation reaches 1 per μm at 0.37 eV, and at 1.56 eV all of them do, a spread of 1.19 eV. By axis, it is first reached at 1.56 eV across c and 0.37 eV along c.", "Up to 7 eV, the mean ε₂, smoothed by 0.1 eV, has a peak of 22 at 3.6 eV.", "With the ions held, the mean permittivity is 12.07 in the static limit, for a long-wave index of 3.47 and a birefringence of 0.304. At 589 nm the mean refractive index is 3.94 (3.97 across c and 3.90 along c), with a birefringence of 0.070. That photon's energy lies above the direct gap, so the index there is the real part of a complex one, and can change fast with the wavelength. The mean index rises by 0.6045 from 656 to 486 nm, for an Abbe number of 4.9, which doesn't count, since the crystal absorbs at or near those wavelengths.", "Sunlight (AM1.5G) offers 67.6 mA/cm² above the band gap of 0.36 eV, of which a film 500 nm thick on a mirror, with no reflection at its front, absorbs 56.8. With only the radiative loss of a perfect absorber with that gap, the film's efficiency would be 6.1%.", "The shift exceeds the gap that it corrects, so the strength of the absorption near the edge is uncertain.", "The remaining notes are on the crystal's structure and ground state.", "The crystal lies 13 meV per atom above another structure of this formula, one from the Materials Project in space group P2/m.", "In r²SCAN, a gap as narrow as this crystal's is often half the real one, or less."], "on_the_method": {"known_error": "Our tests don't cover a spectrum that fails its checks."}}, "run_times": {"this_property": ["HSE06 single point with band energies, 3 runs (10 atoms, 98 k-points, bands at 3 k-points): 28 to 40 s each on 16 vCPUs (AMD EPYC), summing to 1.7 min.", "r²SCAN single point with independent-particle optics (10 atoms, 162 k-points, 122 bands, k·p interpolation between the k-points): 63 s on 4 vCPUs (AMD EPYC).", "r²SCAN single point with independent-particle optics (10 atoms, 162 k-points, 1 k-point for the optics, 24 empty bands): 17 s on 4 vCPUs (AMD EPYC).", "Together these used 33 vCPU-minutes."]}}